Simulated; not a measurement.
{"formula": "Ag3SF6", "space_group": "Cmc2_1", "property": "relaxed structure and formation energy", "method": {"name": "r²SCAN+rVV10", "program": "dft", "known_error": "On layered crystals in our tests, it missed measured formation enthalpies by 0.08 eV per atom and volumes by 1.9% on average; but in 131 F-rich crystals, r²SCAN+rVV10, mostly without a U, made every volume smaller than the measured one, by 6% on average. Its competing phases and elements may have used any of our builds. Put on one zero, their energies agreed within 0.13 meV per atom in nine of ten, but about one magnetic run in fifty ended in another state."}, "notes": ["The hull is built from a list of measured and predicted phases of these elements, in the same method. Most of those were relaxed by a learned potential and then loosely by DFT, which in a few left the potential's cell as it was.", "In our tests the cohesive energies of 22 transition metals missed by 0.4 eV per atom on average, and a compound carries its elements' errors in proportion.", "A label such as Ag1 counts that element's sites, in the structure's order.", "The formation energy is relative to fcc Ag, orthorhombic S₈ and F₂ molecules.", "Our list of phases has no other structure of this formula, so none was compared.", "r²SCAN+rVV10 puts Cu's and Ag's filled d levels too high, so such a compound's gap is typically 1 to 2 eV too narrow, and can close."], "caution": "Some of these results are doubtful; see the notes after them.", "values": {"formation_energy_eV_per_atom": -1.283, "energy_above_hull_meV_per_atom": 135, "cohesive_energy_eV_per_atom": 3.07, "band_gap_eV": 0.0, "states_at_fermi_level_per_eV_per_atom": 0.03, "unenhanced_sommerfeld_coefficient_mJ_per_K2_per_mol_of_atoms": 0.07, "density_g_per_cm3": 5.4, "volume_Å3_per_atom": 14.45, "magnetic_order": "none", "dimensions_of_bonding": 2, "is_polar": true, "nearest_neighbours_Å": {"S–F": 1.56, "Ag–F": 2.32}, "neighbours": {"Ag1": "2 F at 2.36 Å (126° apart) and 8 Ag (2 at 2.75, 4 at 2.79 and 2 at 2.92 Å)", "Ag2": "3 F (1 at 2.32, 1 at 2.39 and 1 at 2.40 Å) and 5 Ag (1 at 2.75, 2 at 2.79 and 2 at 2.90 Å)", "S": "4 F (2 at 1.56, 1 at 1.66 and 1 at 1.88 Å)", "F1 and F3": "1 S at 1.56 to 1.66 Å", "F2": "1 S at 1.88 Å and 2 Ag at 2.39 Å", "F4": "3 Ag (1 at 2.32, 1 at 2.36 and 1 at 2.40 Å)"}, "lowest_mixture_of_other_formulas": [{"formula": "SF6", "space_group": "C2/m", "share_of_atoms": 0.509, "formation_energy_eV_per_atom": -1.961, "structure_is_from": "the Materials Project"}, {"formula": "Ag2F", "space_group": "P-3m1", "share_of_atoms": 0.327, "formation_energy_eV_per_atom": -0.858, "structure_is_from": "the Materials Project"}, {"formula": "Ag3SF2", "space_group": "Immm", "share_of_atoms": 0.164, "formation_energy_eV_per_atom": -0.852, "structure_is_from": "Alexandria"}], "energy_above_that_mixture_meV_per_atom": 135}, "structure": {"cell": {"a": 8.287, "b": 16.751, "c": 4.164}, "sites": [["Ag", "4a", 0, 0.0611, 0], ["Ag", "8b", 0.2245, 0.0601, 0.4992], ["S", "4a", 0, 0.3066, 0.6882], ["F", "4a", 0, 0.2176, 0.5127], ["F", "4a", 0, 0.4003, 0.9349], ["F", "8b", 0.1384, 0.2782, 0.9155], ["F", "8b", 0.2466, 0.3752, 0.488]], "relaxed_in": "r²SCAN+rVV10", "before_relaxation": {"source": "a calculated one from the Alexandria database", "space_group": "Cmc2_1", "cell": {"a": 9.251, "b": 15.39, "c": 4.364}, "sites": [["Ag", "4a", 0, 0.0648, 0], ["Ag", "8b", 0.2035, 0.0703, 0.497], ["S", "4a", 0, 0.3146, 0.6543], ["F", "4a", 0, 0.2188, 0.423], ["F", "4a", 0, 0.3971, 0.9218], ["F", "8b", 0.1269, 0.2693, 0.8455], ["F", "8b", 0.2224, 0.394, 0.4897]]}}, "notes_on_the_results": {"notes": ["DFT reaches this structure both by itself and after a learned potential has taken the relaxation's first steps. No distortion of lower symmetry was looked for, except any that an order of spins or orbitals brings, so the crystal may be unstable against one.", "The states at the Fermi level are averaged over about 0.1 eV. Its bands overlap so little that this average may be what gives it most of them, so they and the Sommerfeld coefficient are only rough.", "Through its 2 F, Ag1 shares corners with 4 Ag (Ag–F–Ag 72 to 73°). Through its 3 F, Ag2 shares corners with 5 Ag (Ag–F–Ag 72 to 145°) and 1 S. Through its 4 F, S shares corners with 2 Ag.", "The strongest bonds, judged by their lengths, form layers, and the shortest contact between those is F–F at 2.76 Å.", "No lower state came from starting with parallel or opposed spins.", "It has no gap, as the valence and conduction bands overlap, by at least 0.05 eV."]}, "run_times": {"relaxation_and_ground_state": ["The learned potential PET-MAD, first guess at the structure, which DFT may not use (20 atoms): 13 s on 4 vCPUs (Intel Xeon).", "r²SCAN+rVV10 single point, 3 runs (20 atoms): from 15 s (64 k-points, light settings) to 27 s (32 k-points, spin-polarised) on 4 vCPUs (AMD EPYC), summing to 67 s.", "r²SCAN+rVV10 single point, 7 runs (spin-polarised, light settings): from 11 s (20 atoms, 64 k-points) to 24 s (40 atoms, 32 k-points) on 16 vCPUs (AMD EPYC), summing to 1.9 min.", "r²SCAN+rVV10 relaxation, 5 runs (20 atoms): from 9 s (60 k-points, 2 steps) to 76 s (168 k-points, 14 steps) on 16 vCPUs (AMD EPYC), summing to 2.6 min.", "r²SCAN+rVV10 single point with band energies, 3 runs (20 atoms, 168 k-points): from 16 s (bands at 24 k-points) to 56 s (bands at 453 k-points) on 16 vCPUs (AMD EPYC), summing to 1.7 min.", "Together these used 1.7 vCPU-hours."]}}